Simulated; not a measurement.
{"material": "amorphous LaAlO₃", "defect": "Al vacancy", "method": "These results are calculated by density functional theory, in the hybrid HSE06 unless a key names another functional. The film is modelled by 6 periodic cells, with no surface, which were chosen from 8 for a low energy and a wide gap. First the learned potential PET-MAD-S 1.6 quenched them from the melt at about 60 K/ps, with springs to keep hot anions from pairing. r²SCAN then aged each by keeping whichever of over 100 local disturbances lowered it, and r²SCAN+rVV10 relaxed it to zero stress. Plain r²SCAN then relaxed its atoms once more. Each site is a random Al atom of a cell. The film only relaxes about the defect, and isn't melted or annealed with it. The search can move the defect by a bond or more, and to another place at each charge. Our plane-wave PAW DFT code relaxed each charge at fixed volume and spin, first in r²SCAN (500 eV) from distorted starts and from the neighbouring charges' structures, and then in HSE06 (450 eV) from the best of those, at the k-point (¼, ¼, ¼), with Γ too for the band edges. Spin–orbit coupling and zero-point motion are left out. Charged cells have Kumagai and Oba's correction, and vertical levels that of Gake et al., both in our own code, with the film's dielectric constants from perturbation theory in r²SCAN, at Γ in one to three of its cells.", "known_error": "In our tests, mostly on vacancies, H and main-group guests in oxides and nitrides, a site's thermodynamic level in HSE06 moved by 0.05 eV in VASP at the same structures (root mean square), by 0.2 in a cell four times as large, and by 0.2 with 60% more starts, which moved a mean of six sites by 0.1. Most hardly moved, and a few by 1 eV or more. Those starts moved HSE06's vertical levels by 0.4 eV, and formation energies in both HSE06 and r²SCAN by 0.2, apart from two sites in Si₃N₄. Where we compared them, HSE06's gaps of such cells lay from about 1.5 eV under measured ones (SiO₂ and AlN) to about 1 over (Nb₂O₅), so whether a level near an edge is in a real film's gap isn't settled.", "check_against_measurements": "In HSE06, eleven vertical levels in amorphous oxides were 0.9 eV from measured absorption, photoemission and detrapping energies (root mean square), which misses our bar of 0.6, though an absorption also has the attraction that these leave out. The error in a change was 1.2 eV, against 2.1 for predicting none. HSE06's thermodynamic levels in two silicate glasses failed against redox potentials in melts: under 80% of pairs were in order, and changes were worse than predicting none. A melt compensates each charge and these cells don't, and the errors follow the defect's charge, by about 1 eV for each unit.", "definitions": "A level is the Fermi level at which two relaxed charges are equal in energy, whatever barrier lies between them. A vertical level keeps the atoms of its first charge, and has no attraction between electron and hole. Each method's edges are its own highest filled and lowest empty levels of the same cell with nothing added. They can be tail states, and they and the film's own traps can lie on the miscoordinated atoms that a fast quench leaves. U is the level at which a charge gains an electron less that at which it loses one. It is given only at sites where every carrier is on or beside the defect, so its mean needn't be the difference of the mean levels. A carrier counts as spread if under about half of it lies in a sphere of 15 atoms' volume. So small a cell can't hold a shallow, hydrogen-like state. A state with no unpaired electron is spin-restricted. Each method has its own state of each charge, which is the lowest that it found, except that one with a spread carrier has to be 0.7 eV lower to count, and one with a carrier trapped elsewhere 0.5 eV. Charges that weren't tried can be lower, as the film itself can trap further carriers. A bond is any contact within 0.45 Å of the covalent radii's sum that no third atom bridges at over 80°. Formation energies have the Fermi level at the method's own valence edge, and exchange atoms with fcc Al. They leave out what the glass itself gained, where undoing the defect shows a gain.", "charges_tried": ["−1", "−2", "−3"], "sites": 6, "levels": [{"charges": "−1/−2", "above_valence_edge_in_hse06_ev": {"mean": 2.46, "standard_deviation": 0.19, "sites": 6}, "below_conduction_edge_in_hse06_ev": {"mean": 2.81, "standard_deviation": 0.25, "sites": 6}, "above_valence_edge_by_site_in_hse06_ev": [2.55, 2.4, 2.35, 2.22, 2.45, 2.77], "above_valence_edge_in_r2scan_ev": {"mean": 1.44, "standard_deviation": 0.29, "sites": 6}}, {"charges": "−2/−3", "above_valence_edge_in_hse06_ev": {"mean": 1.48, "standard_deviation": 0.2, "sites": 6}, "below_conduction_edge_in_hse06_ev": {"mean": 3.79, "standard_deviation": 0.22, "sites": 6}, "above_valence_edge_by_site_in_hse06_ev": [1.36, 1.59, 1.15, 1.64, 1.66, 1.49], "above_valence_edge_in_r2scan_ev": {"mean": 0.78, "standard_deviation": 0.17, "sites": 6}}, {"charges": "−1/−3", "above_valence_edge_in_hse06_ev": {"mean": 1.97, "standard_deviation": 0.13, "sites": 6}, "below_conduction_edge_in_hse06_ev": {"mean": 3.3, "standard_deviation": 0.19, "sites": 6}, "above_valence_edge_by_site_in_hse06_ev": [1.95, 1.99, 1.75, 1.93, 2.06, 2.13], "above_valence_edge_in_r2scan_ev": {"mean": 1.11, "standard_deviation": 0.18, "sites": 6}}], "vertical_levels": [{"from_charge": "−2", "to_charge": "−3", "above_valence_edge_in_hse06_ev": {"mean": 3.15, "standard_deviation": 0.24, "sites": 6}, "below_conduction_edge_in_hse06_ev": {"mean": 2.12, "standard_deviation": 0.25, "sites": 6}, "above_valence_edge_by_site_in_hse06_ev": [2.97, 3.19, 2.78, 3.41, 3.37, 3.17]}, {"from_charge": "−3", "to_charge": "−2", "above_valence_edge_in_hse06_ev": {"mean": 0.31, "standard_deviation": 0.09, "sites": 3}, "below_conduction_edge_in_hse06_ev": {"mean": 4.95, "standard_deviation": 0.19, "sites": 3}, "above_valence_edge_by_site_in_hse06_ev": [null, null, null, 0.22, 0.4, 0.31], "notes_on_hse06": ["At 3 of the 6 sites there is no value, as a carrier lay away from the defect, the orbital nearest the gap wasn't the defect's, the changed state wasn't found on it, or a calculation failed. The mean leaves such sites out."]}], "u_by_charge_in_hse06_ev": {"−2": {"mean": -0.97, "standard_deviation": 0.29, "sites": 6}}, "states_in_hse06": [{"charge": "−1", "sites_by_where_its_carriers_lie": {"on or beside the defect": 6}, "sites_where_it_is_the_lowest_of_the_charges_tried_somewhere_in_the_gap": 6, "sites_by_unpaired_electrons": {"0": 6}, "sites_with_a_new_bond_between_anions": {"O–O": 6}, "formation_energy_in_r2scan_ev": {"mean": 10.43, "standard_deviation": 0.53, "sites": 6}}, {"charge": "−2", "sites_by_where_its_carriers_lie": {"on or beside the defect": 6}, "sites_where_it_is_the_lowest_of_the_charges_tried_somewhere_in_the_gap": 0, "sites_by_unpaired_electrons": {"1": 6}, "sites_by_element_with_most_spin": {"O": 6}, "formation_energy_in_r2scan_ev": {"mean": 11.87, "standard_deviation": 0.56, "sites": 6}}, {"charge": "−3", "sites_where_it_is_the_lowest_of_the_charges_tried_somewhere_in_the_gap": 6, "sites_by_unpaired_electrons": {"0": 6}, "formation_energy_in_r2scan_ev": {"mean": 12.65, "standard_deviation": 0.6, "sites": 6}}], "film": {"cells": 6, "atoms_in_a_cell": {"Al": 21, "La": 21, "O": 63}, "atoms_of_all_its_cells_by_number_of_bonds_in_r2scan": {"Al": {"4": 109, "5": 17}, "La": {"5": 3, "6": 33, "7": 62, "8": 23, "9": 5}, "O": {"3": 127, "4": 239, "5": 12}}, "density_in_r2scan_rvv10_g_per_cm3": 4.96, "static_dielectric_constant_in_r2scan": 16.1, "electronic_dielectric_constant_in_r2scan": 3.51, "gap_in_hse06_ev": 5.27, "gap_in_r2scan_ev": 4.18, "cells_found_to_trap_one_hole_stably_with_nothing_added_in_hse06": "6 of 6", "level_of_that_hole_above_valence_edge_in_hse06_ev": {"mean": 0.91, "standard_deviation": 0.12, "sites": 6}, "cells_found_to_trap_one_electron_stably_with_nothing_added_in_hse06": "6 of 6", "level_of_that_electron_above_valence_edge_in_hse06_ev": {"mean": 4.81, "standard_deviation": 0.15, "sites": 6}}, "run_times": ["a batch of r²SCAN relaxations in our DFT code, 128 runs (104 to 105 atoms): 17 to 1,036 s each on 16 vCPUs (AMD EPYC, Intel Xeon).", "a batch of r²SCAN single points in our DFT code, 6 runs (105 atoms): 11 to 14 s each on 16 vCPUs (AMD EPYC).", "a batch of HSE06 relaxations in our DFT code, 47 runs (104 to 105 atoms): 111 to 3,275 s each on 16 vCPUs (AMD EPYC, Intel Xeon).", "a batch of HSE06 single points in our DFT code, 12 runs (104 to 105 atoms): 31 to 795 s each on 16 vCPUs (AMD EPYC)."]}